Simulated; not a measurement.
{"formula": "Ag2PbZrCl8", "space_group": "P-1", "property": "orbital make-up of the electronic states", "method": {"name": "r²SCAN+rVV10, with Löwdin's projections of the states", "program": "our DFT code", "known_error": "In our tests on 61 crystals, our DFT code and VASP agreed within 0.05 eV on a centre and 1 point on a share nine times in ten, but another choice of orbitals often changes a share by 10 to 60% of itself, and typically moves a centre by 0.1 eV, or by 0.3 for an early metal's d and 0.7 for a metal's p."}, "notes": ["Our DFT code projects the states on free atoms' orbitals, made orthogonal by Löwdin's method, and our own script averages over energy, so counts and shares are approximate.", "A shell's centre is the mean energy of the middle 80% of its filled states, over all its element's atoms, and its marks are the means around their 10% and 90% points. Its count includes its share of the bonds, so a formally empty shell has one too.", "Energies are from the valence-band top, and states are counted down to −12 eV, or −17 for Pb 6s, Pb 6p, Zr 4d and Cl 3p. A shell may have gaps between its marks, so its centre is a mean and needn't be a level. Weight in a distant band can pull a mark far out, and the centre too.", "The shares of the highest filled and the lowest empty state are means over any states that are degenerate with them. Those within 0.3 eV can differ, since a flatter band nearby can outweigh that state.", "The rest of the states lies in shells that aren't named, such as most elements' outer s, or in no orbital, as between the atoms. Most metals' empty p shells aren't projected on, so their neighbours' counts and shares take in part of that weight.", "These states are calculated without spin–orbit coupling, which would split Pb 6p.", "The remaining notes are on the crystal's structure and ground state.", "r²SCAN+rVV10 puts Cu's and Ag's filled d levels too high, so such a compound's gap is typically 1 to 2 eV too narrow, and can close.", "With spin–orbit coupling a gap in r²SCAN+rVV10 is usually too narrow, so it needn't be nearer the real one than the gap without."], "caution": "The crystal's structure or ground state is in some doubt; see the notes after the results.", "structure": {"cell": {"a": 6.472, "b": 6.311, "c": 8.265, "alpha": 69.72, "beta": 88.46, "gamma": 78.96}, "sites": [["Ag", "2i", 0.4875, 0.2747, 0.2076], ["Pb", "1a", 0, 0, 0], ["Zr", "1b", 0, 0, 0.5], ["Cl", "2i", 0.0623, 0.2837, 0.2104], ["Cl", "2i", 0.1337, 0.2249, 0.6521], ["Cl", "2i", 0.3558, 0.7792, 0.501], ["Cl", "2i", 0.4135, 0.7398, 0.0849]], "relaxed_in": "r²SCAN+rVV10", "starting_structure": "a calculated one from the Alexandria database"}, "values": {"filled_shells": {"Ag 4d": {"electrons_per_atom": 9.9, "centre_eV": -1.82, "lower_mark_eV": -3.5, "upper_mark_eV": -0.6}, "Pb 6s": {"electrons_per_atom": 2.0, "centre_eV": -6.78, "lower_mark_eV": -8.2, "upper_mark_eV": -1.4}, "Pb 6p": {"electrons_per_atom": 1.2, "centre_eV": null, "lower_mark_eV": null, "upper_mark_eV": -1.9}, "Zr 4d": {"electrons_per_atom": 2.4, "centre_eV": null, "lower_mark_eV": null, "upper_mark_eV": -2.1}, "Cl 3p": {"electrons_per_atom": 5.4, "centre_eV": -2.89, "lower_mark_eV": -4.4, "upper_mark_eV": -1.0}}, "shares_within_0.3_eV_of_the_valence_band_top_percent": {"Cl 3p": 51, "Ag 4d": 44, "Pb 6s": 1, "Zr 4d": 1, "Pb 6p": 1, "the rest": 2}, "shares_within_0.3_eV_of_the_conduction_band_bottom_percent": {"Zr 4d": 77, "Cl 3p": 13, "Pb 6p": 4, "the rest": 6}, "shares_of_the_highest_filled_state_percent": {"Cl 3p": 54, "Ag 4d": 40, "Pb 6s": 3, "the rest": 2}, "shares_of_the_lowest_empty_state_percent": {"Zr 4d": 76, "Cl 3p": 8, "Pb 6p": 4, "the rest": 12}}, "ground_state": {"method": "r²SCAN+rVV10", "program": "our DFT code", "energy_above_hull_meV_per_atom": 45, "magnetic_order": "none"}, "notes_on_the_results": {"notes": ["Part of Pb 6p lies far down, among the s bands, which pull its lower mark down to −15.0 eV, and can pull its centre too, which comes out at −5.24 eV, so neither is given as a value.", "Part of Zr 4d lies far down, among the s bands, which pull its lower mark down to −13.1 eV, and can pull its centre too, which comes out at −4.61 eV, so neither is given as a value.", "The remaining notes are on the crystal's structure and ground state.", "The crystal's relaxation moved far from the starting structure."]}, "run_times": {"this_property": ["Our DFT code, r²SCAN+rVV10 single point with density of states (12 atoms, 80 k-points, 630-point k-mesh for the density of states): 78 s on 16 vCPUs (Intel Xeon)."]}}